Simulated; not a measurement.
{"formula": "SrMnOS", "space_group": "Cmc2_1", "property": "band gap and magnetic moments under pressure", "method": {"name": "r²SCAN, from cells of slightly less and more volume with the shape and atoms relaxed, at 0 K", "program": "dft", "known_error": "In our tests of r²SCAN on nine mostly stiff crystals without moments, the gap's dE/d ln V was on average 1.0 eV from the measured one and its dE/dP 7 meV per GPa, though a soft crystal's error per GPa can be many times that, and those tests say nothing of a magnet's slopes."}, "notes": ["The remaining notes are on the crystal's structure and ground state.", "r²SCAN can choose the wrong magnetic order, or give one to a crystal that really has none."], "caution": "Some of these results are doubtful; see the notes after them.", "structure": {"cell": {"a": 3.963, "b": 13.534, "c": 6.007}, "sites": [["Sr", "4a", 0, 0.1576, 0], ["Mn", "4a", 0, 0.4367, 0.0796], ["O", "4a", 0, 0.4396, 0.4113], ["S", "4a", 0, 0.1657, 0.4968]], "relaxed_in": "r²SCAN", "starting_structure": "a calculated one from the Open Quantum Materials Database"}, "values": {"gap_slope_with_pressure_meV_per_GPa": null, "gap_slope_with_log_volume_eV": null, "least_direct_gap_slope_with_log_volume_eV": null, "log_moment_slope_with_log_volume": 0.18, "hydrostatic_bulk_modulus_GPa": 64.3}, "ground_state": {"method": "r²SCAN", "program": "dft", "energy_above_hull_meV_per_atom": 4, "band_gap_eV": 2.56, "magnetic_order": "antiferromagnetic"}, "notes_on_the_results": {"notes": ["With 2% less and more volume (steps of 0.02 in ln V), and the shape and atoms relaxed, in the same magnetic order, the pressure changes by +1.34 and −1.23 GPa, which is a bulk modulus of 64.3 GPa. Each 1% of volume changes a by 0.31%, b by 0.38% and c by 0.31%.", "The r²SCAN gap changes by −58 meV when squeezed and by −30 meV when stretched. Those make no single slope. The squeezed side alone gives a dE/d ln V of 2.89 eV and the stretched side −1.51, and neither counts as a result.", "The least direct gap changes by +10 meV when squeezed and by −44 meV when stretched. Those make no single slope. The squeezed side alone gives a dE/d ln V of −0.49 eV and the stretched side −2.22, and neither counts as a result.", "The integral of the spin density's size, which is 1.17 μB per atom, changes by −0.38% when squeezed and by +0.35% when stretched, so d ln m/d ln V is 0.18.", "The remaining notes are on the crystal's structure and ground state.", "Without a U, the gap in r²SCAN of a compound with moments on an open d shell can be several times too narrow."]}, "run_times": {"this_property": ["r²SCAN relaxation in a fixed cell, 9 runs (16 atoms, 120 k-points, spin-polarised): from 17 s to 39 s (both of those: 3 steps) on 16 vCPUs, summing to 4.2 min.", "r²SCAN single point with band energies, 3 runs (16 atoms, 120 k-points, spin-polarised): from 16 s (bands at 50 k-points) to 61 s (bands at 51 k-points) on 16 vCPUs, summing to 2.0 min.", "Together these used 99 vCPU-minutes."]}}